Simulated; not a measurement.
{"formula": "Mg8AgSn2", "space_group": "C2/m", "property": "optical response and colour of a metal", "method": {"name": "r²SCAN", "program": "dft", "known_error": "In our tests on 21 metals, its reflectance near 633 nm missed the measured one by 4 percentage points in the median, but by 19 to 28 in copper, TiN and AuAl₂, and in an earlier test by 38 in VN."}, "notes": ["The spectrum is that of independent particles, without local fields or spin–orbit coupling. The free electrons' damping isn't calculated, but taken as 0.1 eV. The transitions between bands are smeared by 0.1 eV, and their lifetimes, which would smooth peaks and dips, are left out.", "A reflectance is a flat surface's at normal incidence, and the colour is that of its mirror reflection in daylight. They and ε are means over polarisations. The film is free-standing and has that mean ε, and the sunlight is AM1.5G. The sphere is far smaller than the wavelength, and a value for a range is a mean over photon energy.", "The lowest plasmon is taken as the first energy at which ε₁ rises through zero with an ε₂ under 2, or under 5 if that zero is sharp. The strongest peak of energy loss can lie far higher. Over 8 eV ε₁ often grazes zero, so the plasmon can be many eV wide, and another zero could have counted. Its energy hasn't been tested against measurement."], "values": {"unscreened_plasma_energy_of_free_electrons_eV": 4.52, "least_unscreened_plasma_energy_over_polarisations_eV": 4.47, "polarisation_of_plasmon_and_onset": "none, as they are those of the mean ε", "lowest_plasmon_eV": 11.84, "interband_onset_eV": null, "reflectance_percent": {"450 nm": 75, "550 nm": 72, "633 nm": 70, "650 nm": 69}, "permittivity_at_633_nm": {"ε1": -14, "ε2": 33}, "interband_ε2": {"0.5 eV": 63, "0.75 eV": 47, "1 eV": 48, "1.25 eV": 47, "1.5 eV": 41, "2 eV": 32, "3 eV": 12, "5 eV": 1.9}, "plasmonic_quality_−ε1/ε2_at_633_nm": 0.42, "colour_CIELAB": {"L*": 88, "a*": 0, "b*": -2, "C*": 2}, "sunlight_absorbed_by_an_opaque_piece_percent": 29, "daylight_through_a_10_nm_film_percent": 13, "width_of_hyperbolic_range_eV": 0.0, "absorption_of_a_small_sphere_in_water_um2_per_um3": {"400 to 700 nm": 9.0, "700 to 1350 nm": 3.4}, "mean_interband_ε2_from_800_to_2500_nm": 48}, "structure": {"cell": {"a": 16.163, "b": 4.728, "c": 6.971, "beta": 113.05}, "sites": [["Mg", "4i", 0.0903, 0, 0.4298], ["Mg", "4i", 0.1579, 0, 0.9291], ["Mg", "4i", 0.3182, 0, 0.7463], ["Mg", "4i", 0.4768, 0, 0.2007], ["Ag", "2a", 0, 0, 0], ["Sn", "4i", 0.3191, 0, 0.323]], "relaxed_in": "r²SCAN", "starting_structure": "a calculated one from the Alexandria database"}, "ground_state": {"method": "r²SCAN", "program": "dft", "energy_above_hull_meV_per_atom": 93, "magnetic_order": "none"}, "notes_on_the_results": {"notes": ["The free electrons' plasma energy is 4.52 eV (4.6 along b, 4.5 at 3° from c and 4.5 nearly perpendicular to the bc plane). With the transitions between bands, the lowest plasmon lies at 11.84 eV, where the mean ε₁ rises through zero and ε₂, with the free electrons' part, is 0.27.", "The mean ε₂ of the transitions between bands is already over 1 at 0.3 eV, the lowest energy that is looked at, so no onset is given. A clear window, in which it stays under 1 just above the plasmon, is looked for only where the plasmon lies under 5 eV.", "At 633 nm, depending on the polarisation, the reflectance runs from 65 to 74%, a contrast of 9 points.", "The absorption of a small sphere of it in water has no strong, clear peak between 0.5 and 5 eV, but rises to 150 μm² per μm³ by 5 eV. The sphere's plasmon needs ε₁ near −3.5 and a small ε₂.", "From 0.75 eV to 1.39 eV, ε₁ is negative for one polarisation and positive for another. But to count as hyperbolic it has to be larger in size than ε₂ in both, and no such range is 0.05 eV wide. Within that stretch it comes nearest at 0.92 eV, where ε is −21 + 40i along b and 12 + 60i at 56° from c."]}, "run_times": {"this_property": ["r²SCAN single point with independent-particle optics (11 atoms, 243 k-points, 136 bands, k·p interpolation between the k-points): 40 s on 16 vCPUs (AMD EPYC)."]}}